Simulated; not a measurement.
{"formula": "CaGeO3", "space_group": "I4_1/a", "property": "point defect", "of": {"defect": "Al on Ge's site", "site": ["Ge", "8d", 0, 0, 0.5]}, "method": {"name": "r²SCAN supercell at one k-point, searched from several starting structures in PBEsol, relaxed in VASP, given its energies by single points in our DFT code, corrected for its size, and set against HSE06's band edges", "program": "VASP 6.6.1 for the supercells' structures, with our DFT code for their energies, our DFT code for the band edges and the permittivity, and pydefect 0.10.1 for the correction", "known_error": "Twenty-four acceptors' levels were 0.26 eV from measured ones on average, and mostly too deep, and localised holes were up to 0.8 eV too deep; formation energies were 0.5 eV off for Schottky and Frenkel pairs, nearly all in halides, and a like calculation of neutral oxygen vacancies was 0.8 eV off. All those tests but the oxygen vacancies' had VASP's energies for the supercells, and not our DFT code's. The cells weren't relaxed again in our DFT code, which would usually change the energies only slightly. A capture's relaxation and emission peak are more sensitive to that."}, "notes": ["The remaining notes are on the crystal's structure and ground state.", "The measured crystal that matches it was made under high pressure, and may be only metastable at normal pressure.", "The gap in r²SCAN is typically 20 to 30% too narrow, by our tests."], "caution": "Some of these results are doubtful; see the notes after them.", "values": {"host_band_gap_eV": 4.58, "stable_charges": [0, -1], "further_charges_may_be_stable": true, "transition_levels": [{"charges": "0/-1", "above_valence_band_eV": 1.2, "below_conduction_band_eV": 3.38, "kind": "hole localised at the defect"}], "formation_energy_with_fermi_level_at_valence_band_top_eV": {"+1": 2.53, "0": 1.61, "-1": 2.81}, "formation_energy_with_fermi_level_in_mid_gap_eV": 0.52, "growth_for_these_energies": {"favours_the_defect": "most", "chemical_potentials_from_elements_at_0_K_eV": {"Al": -7.15, "Ge": -3.53}, "in_equilibrium_with": ["O₂ gas at 1000 K and 1 bar", "solid Ca₂GeO₄ from the Materials Project", "solid Ca₃Al₂Ge₃O₁₂ from the Materials Project"]}, "unpaired_electrons": {"0": 1, "-1": 0}, "capture_of_a_carrier": {"charge_before": 0, "captures": "electron", "zero_phonon_line_eV": 3.38, "relaxation_energy_eV": 1.23, "mean_phonon_energy_meV": 60, "huang_rhys_factor": 20.6, "classical_barrier_to_nonradiative_capture_eV": 0.94, "emission_peak_if_radiative_eV": 2.15, "emission_width_at_300_K_eV": 0.71}}, "structure": {"origin_choice": 2, "cell": {"a": 12.519, "c": 12.363}, "sites": [["Ca", "8c", 0, 0, 0], ["Ca", "8e", 0, 0.25, 0.373], ["Ca", "16f", 0.1244, 0.0034, 0.2473], ["Ge", "4a", 0, 0.25, 0.125], ["Ge", "4b", 0, 0.25, 0.625], ["Ge", "8d", 0, 0, 0.5], ["Ge", "16f", 0.1266, 0.0148, 0.7429], ["O", "16f", 0.0305, 0.0666, 0.8292], ["O", "16f", 0.0406, 0.1468, 0.5346], ["O", "16f", 0.0423, 0.4569, 0.3606], ["O", "16f", 0.0677, 0.3332, 0.0331], ["O", "16f", 0.1391, 0.4739, 0.5563], ["O", "16f", 0.1717, 0.0384, 0.0503]], "relaxed_in": "r²SCAN", "starting_structure": "a measured one from the Crystallography Open Database"}, "ground_state": {"method": "r²SCAN", "program": "our DFT code", "energy_above_hull_meV_per_atom": 0, "magnetic_order": "none"}, "notes_on_the_results": {"notes": ["Charges from +1 to −1 were calculated, in a supercell of 80 atoms whose images lie 10.8 Å apart. There, at one mean-value k-point, away from Γ, VASP relaxed twelve defect structures with PBEsol, and then, with r²SCAN, the best at each charge that the defect held. A relaxation stops, often at its first step in the second functional, once it is predicted to gain under 4 meV more in the first or 8 meV in the second, and that gain is counted. One that runs out of steps may have up to 50 meV left. The size correction (after Kumagai and Oba) uses a static permittivity of 10.0 to 10.4 by axis. Of three sites it is on the one that is lowest at a charge of −1, by 0.08 and 1.43 eV in PBEsol. Its other charges were started only there, and on another site its levels may differ. Of the four sites that Ge has, only three were calculated.", "Aligned by the mean electrostatic potential, HSE06's valence-band top lies 0.81 eV below r²SCAN's, and its conduction-band bottom 0.34 eV above r²SCAN's, whose gap is 3.42 eV with the supercell's settings. Unless it is said below, a deep level stays put while those edges move, so its depth changes by that edge's shift.", "The formation energies and levels are from single points in our DFT code with r²SCAN, at the same k-point, on the structures that VASP relaxed: the perfect cell's and the defect's at charges of +1 and −1, and also as the trapped hole distorts it. The elements' energies are our DFT code's too, as the chemical potentials are. The structures, the spins, the orbitals that decide which states count and the relaxation that follows a capture are VASP's. So are r²SCAN's own gap and band edges above, and the energy by which the perfect crystal traps a carrier, which therefore compares only roughly with the energies here.", "At the level (0/−1) the hole is localised on a single O (one with 1 Al, 2 Ca and 1 Ge neighbours). Its energy is taken from the orbital that it empties, in the distorted cell with that orbital filled, since r²SCAN would spread it out, and moves with the valence-band top from r²SCAN to HSE06. It isn't known whether the defect can turn positive, since no starting structure put a second hole into the first one's distortion.", "At a charge of −1, it has 6 O at 1.88 to 1.95 Å, where Ge had 6 O at 1.88 to 1.95 Å. At a charge of 0 the defect has the localised hole. 70% of its orbital is on one O, with 17% in all on two more O nearby. The first O's bond to Ge, of 1.79 Å, lengthens by 0.07 Å, its bond to Al, of 1.88 Å, lengthens by 0.13 Å, and its 2 bonds to Ca, of 2.52 to 2.58 Å, lengthen by 0.22 Å.", "At a charge of 0 the defect can capture an electron from the conduction-band bottom, which frees 3.38 eV. The atoms then move, by 2.4 amu^½ Å in mass-weighted distance, and give 1.23 eV to phonons, so the emission peaks at 2.15 eV. Of that relaxation, 0.37 eV is the correction for the cell's size, mostly for the ions' polarisation beyond it. The motion and its forces are only those within the cell. By the forces that set off that motion, the phonons' mean energy is 60 meV, and so the Huang–Rhys factor is 21. That makes the band 0.64 eV wide at half its height in the cold, and 0.71 eV at 300 K. The two states' parabolas cross 0.94 eV up, which is the classical barrier to capture without light. Any error in HSE06's gap passes into these energies. Stiff modes rule the phonons' mean energy, so the Huang–Rhys factor is a lower bound. In our tests in GaN, this method's emission peaks were 0.15 to 0.9 eV too low.", "By this method a hole also traps itself in the perfect crystal, by 0.90 eV, so no more than the rest of its depth binds it to the defect.", "O₂ is taken as no richer than at 1000 K and 1 bar, and all else is at 0 K. With the Fermi level less than 1.77 eV below the conduction-band bottom its energy is below zero, so it would form until it had pushed the Fermi level back.", "Only the nearest neighbours are listed, so longer bonds may be left out. HSE06 often makes so wide a gap too narrow, by a few tenths of an eV or, in the widest, by over 2 eV, so levels may lie further from one edge or both than is given, and one just inside the true gap may be missed. The edges' error also passes into the formation energies of charged states, and of those with a shallow or localised carrier."]}, "run_times": {"this_property": ["Our DFT code, r²SCAN single point (80 atoms, 16 k-points): 16 s on 16 vCPUs (AMD EPYC).", "Our DFT code, HSE06 single point (80 atoms, 4 k-points): 3.2 min on 32 vCPUs (AMD EPYC).", "Our DFT code, r²SCAN single point with band energies (80 atoms, 3×3×3 k-mesh, bands at 4 k-points): 24 s on 16 vCPUs (AMD EPYC).", "Our DFT code, r²SCAN DFPT Γ-point phonons, permittivity and Born charges with their ground state (80 atoms, 16 k-points, further k-points of its own for the field's response): 5.7 min on 16 vCPUs (AMD EPYC).", "pydefect, finite-size charge corrections, 19 runs: 2 to 3 s each on 4 vCPUs, summing to 39 s.", "Our DFT code, r²SCAN single point, 4 runs (80 atoms, 1 k-point): from 17 s to 36 s (charged cell) on 4 vCPUs (Intel Xeon), summing to 1.7 min.", "Our DFT code, r²SCAN single point with band energies (80 atoms, 3×3×3 k-mesh, bands at 11 k-points): 76 s on 4 vCPUs (Intel Xeon).", "Its runs, timed or not, include those on the perfect crystal, and any on an element, but not those behind its hull of competing phases."]}}